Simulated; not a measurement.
{"formula": "Tm3U2O10", "space_group": "C2/m", "property": "Bader charges", "method": {"name": "r²SCAN+U (U = 1 eV on uranium), with Bader's analysis of the density", "program": "our DFT code", "known_error": "In our tests on ten compounds of lanthanides with 4f in the core, our DFT code's charge on the lanthanide was 0.03 to 0.08 e higher than VASP's, and no other element's differed by more."}, "notes": ["A Bader charge is not an oxidation state: in a salt it's usually smaller, and in an alloy it also counts how the atoms share the space.", "Our own script averages the atoms' charges, and gives any maximum of the density on a bond between two like atoms of a non-metal or metalloid to those atoms.", "The values leave out spin–orbit coupling.", "The remaining notes are on the crystal's structure and ground state.", "Tm is calculated as trivalent, with its 4f electrons held in the core, so their moment and levels are left out. Its PAW file is pslibrary's, regenerated with an added f projector that was set by agreement with VASP.", "Tm's empty 4f level may really lie below the conduction band, and narrow the gap.", "The ground state's moments on uranium are the spins alone, without the orbital moments that spin–orbit coupling brings. The real moments on uranium, and their order, may be quite different, or they may vanish.", "The ground state's band edges weren't searched for again with spin–orbit coupling, so its gap with that may be too wide. VASP's runs for spin–orbit coupling didn't start from the ground state's filling of the orbitals, and with a U they may have ended in others.", "In our tests on UO₂, CeO₂ and CeF₃, the gap in r²SCAN+U was about 1 to 3 eV too narrow (against the measured gaps in Chen and Kaltsoyannis, J. Phys. Chem. C 126, 11426, 2022; Lukens et al., Chemical Science, 2023; and Itoh et al., Journal of Luminescence, 2009).", "The ground state's values with spin–orbit coupling are our DFT code's without it, plus the changes that VASP finds in r²SCAN+U, since our DFT code can't add it with our PAW files that hold 4f electrons in the core.", "r²SCAN+U can choose the wrong magnetic order, or give one to a crystal that really has none."], "caution": "The crystal's structure or ground state is in some doubt; see the notes after the results.", "values": {"mean_charges_e": {"Tm": 2.25, "U": 2.94, "O": -1.26}, "mean_basin_volumes_Å3": {"Tm": 11.6, "U": 14.0, "O": 11.9}}, "structure": {"cell": {"a": 11.579, "b": 5.267, "c": 8.231, "beta": 133.39}, "sites": [["Tm", "2a", 0, 0, 0], ["Tm", "4i", 0.3966, 0, 0.5962], ["U", "4i", 0.1987, 0, 0.795], ["O", "4h", 0, 0.2387, 0.5], ["O", "8j", 0.1029, 0.2497, 0.8941], ["O", "8j", 0.2027, 0.2549, 0.2933]], "relaxed_in": "r²SCAN+U (U = 1 eV on uranium)", "starting_structure": "a guess, made by putting other elements into another crystal's structure, and relaxing or resizing it with learned potentials"}, "ground_state": {"method": "r²SCAN+U", "program": "our DFT code", "energy_above_hull_meV_per_atom": 5, "magnetic_order_without_4f_moments": "ferromagnetic", "kind_of_order_is_decided_in_this_method": false}, "notes_on_the_results": {"notes": ["The remaining notes are on the crystal's structure and ground state.", "The magnetic order is undecided, since the lowest states are too close to rank with confidence."]}, "run_times": {"this_property": ["Our DFT code, r²SCAN+U single point with Bader charges (15 atoms, 256 k-points, spin-polarised): 45 s on 16 vCPUs (Intel Xeon)."]}}